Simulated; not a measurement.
{"kind": "the pinning of a ferroelectric domain wall by a point defect", "material": "ZnO", "phase": "wurtzite (P6₃mc), whose non-polar parent has flat hexagonal layers. That phase is assumed, and needn't be the stable one, nor switch in practice", "condition": "on its own relaxed lattice", "wall": "180° wall on (10-10), the zigzag inversion boundary IDB*", "defect": "Ga in place of Zn, with a charge of +1", "site": "at (0.333, 0.667, 0) of the non-polar parent's cell", "method": "Plane-wave PAW DFT at 0 K, with no applied field and no zero-point energy, in our DFT code, whose builds are named with the runs below. The main method is r²SCAN+rVV10, on whose forces the structures were relaxed. The periodic cell has 216 sites and two walls, and is 25 Å long. Its vectors are held at the clean cell's, midway through a step. The defect repeats every 9.7 Å along the wall, one to 101 Å², and every energy is for that area. A uniform background balances its charge, with no correction. Its images make a charged sheet, whose field can attract a wall that is more polarisable than a domain. One wall was put at 4 places, 2.8 Å apart. At each, the defect began on its own site, wherever the switching had carried that, and its diffusion wasn't searched. Deep in a domain the defect lies 7.5 Å or more from either wall. Each time DFT relaxed it, the learned potential PET-MAD then relaxed 11 shaken copies, and DFT tried the lowest other forms that it found, and those from the wall's other places, if any. A wall's stated distance leaves out any slide or lean of under a fifth of a step. At its lowest place, the host's moves and any empty site count from a clean cell whose wall lies only about there, which can shift them by 0.1 Å or more. A climbing elastic band joins each place to the next. It began on the clean wall's path, and on another too where PET-MAD found a lower one from other orders of the moving rows. The wall was held flat, so that all the rows of atoms in one plane reverse together, and PET-MAD proposed the band's steps. A wall that moves row by row meets lower barriers. The values in r²SCAN, PBEsol, LDA and HSE06 are single points on the main method's structures, stretched to each one's own lattice, which tend to agree better than separate relaxations would. Our DFT code's energies are on a shifted 2×2×1 k-mesh, at a cutoff of 540 eV (510 in HSE06). Its search for lower electronic states was on for each of those points, which were closed shells, without spin.", "numerical_checks": "For 55 cases in AlN, GaN and ZnO, a cell of 1.5 or 2 times the area, with longer columns, changed 54 bindings by 0.012 eV on average (7% of their mean size, and 0.15 eV at most, though some under 0.04 eV rose by half or more), and one by 0.22 eV, or 46% (GaN's N vacancy with a charge of +3, which took another form in the wider cell). But the barrier through the defect, less the clean wall's, fell in 46 of the 47 that have one, on average by about 100% of its mean size, and in nine enough to change its sign. For three defects in PbTiO₃, at 2.25 times the area, those two changes were 27% and 87%. For six at HfO₂'s Pbca wall, at twice the area, they were 7% and 104%, and for a charged vacancy the second changed sign. At another of HfO₂'s (010) walls three bindings fell by 8 to 38%, most for a charged vacancy that had held the wall partway through a step. So barriers, and such bindings, hold only for the cell that is named. Other walls of fluorites, and the niobates, hadn't been compared so. In 16 cases VASP's bindings on the same structures differed by 4% on average. Three times as many shaken copies changed none of 15 defects in AlN, HfO₂ and PbTiO₃ by over 1 meV, but shakes can miss a lower form altogether. Only fluorites can have had such starts, and the method says if they did. ", "series": ["The 180° wall on (10-10), the zigzag inversion boundary IDB*, in ZnO, on its own relaxed lattice, with a defect at (0.333, 0.667, 0) of the non-polar parent's cell, in a supercell of 216 sites, changing the defect"], "lab_check": "No measured barrier or binding energy was found, nor any directly measured wall energy, so those are unchecked. The main method met five of six marks on walls' structure and gap, which were set beforehand. At GaN's (10-10) wall one domain's Ga layers lie 7.5 pm along c from the other's N layers, against a measured 8 ± 1 (7% less), and the wall expands by 4.7 pm, against 0 ± 4, which is the miss (1.7% of the planes' spacing; Labat et al., doi:10.1021/acsnano.5b03857). That plane is lower than (11-20), as is seen. The gap there is unchanged within 0.4%, where luminescence suggests a fall of 0.55% (arXiv:1607.04036). That met its mark only barely, so small changes of a gap shouldn't be trusted. In GaN with 31% Sc, the steps between facing columns are 2% larger for the metals, and 15% smaller for N, than those imaged in a film that its authors modelled at that share (arXiv:2312.08645).", "frame": "The wall lies in the xy plane, with the domain A above it and B below, and a step moves it upwards, so that B grows. From the non-polar parent, A's cations are shifted against its anions towards +x, and B's towards −x, and at a 90° wall both towards +z as well. A row is a line of atoms along x.", "meanings": "The binding energy is how far the lowest of the wall's places lies below the defect deep in the domain that it prefers. It's about zero or negative for a defect that repels the wall. The highest climb is the largest rise from any place to a later one as the wall passes, where steps beyond those calculated are taken to have the clean barrier.", "binding_energy_eV": {"r²SCAN+rVV10": 0.089, "r²SCAN": 0.089, "PBEsol": 0.086, "LDA": 0.089, "HSE06": 0.088}, "energy_deep_in_B_less_that_deep_in_A_eV": {"r²SCAN+rVV10": 0.0, "r²SCAN": 0.0, "PBEsol": -0.001, "LDA": 0.0, "HSE06": -0.001}, "clean_wall's_barrier_eV": {"r²SCAN+rVV10": 1.5, "r²SCAN": 1.477, "PBEsol": 1.46, "LDA": 1.59, "HSE06": 1.474}, "barrier_of_the_step_through_the_defect_upwards_and_downwards_eV": {"r²SCAN+rVV10": [1.416, 1.556], "r²SCAN": [1.401, 1.538], "PBEsol": [1.336, 1.463], "LDA": [1.444, 1.578], "HSE06": [1.416, 1.55]}, "highest_climb_to_pass_the_defect_upwards_and_downwards_eV": {"r²SCAN+rVV10": [1.606, 1.588], "r²SCAN": [1.583, 1.567], "PBEsol": [1.56, 1.547], "LDA": [1.694, 1.679], "HSE06": [1.579, 1.563]}, "agreement": "The methods agree on the sign of the defect's binding energy to the wall, and span 3% of the largest value. The methods include one that is about zero for the barrier of the step through the defect, as the mean of its two directions, less the clean wall's, and span 111% of the largest value. The methods agree on the sign of the highest climb to pass the defect, in the harder direction, less the clean wall's barrier, and span 7% of the largest value.", "as_the_wall_passes": {"states": ["defect deep in A", "wall 3.7 Å below the defect", "top of band 1", "wall 0.9 Å below the defect", "top of band 2", "wall 1.9 Å above the defect", "top of band 3", "wall 4.7 Å above the defect", "defect deep in B"], "energies_eV": {"r²SCAN+rVV10": [0.0, 0.025, 1.455, 0.052, 1.468, -0.089, 1.518, -0.007, 0.0], "r²SCAN": [0.0, 0.025, 1.434, 0.049, 1.449, -0.089, 1.494, -0.008, 0.0], "PBEsol": [0.0, 0.023, 1.414, 0.04, 1.377, -0.086, 1.474, -0.008, -0.001], "LDA": [0.0, 0.025, 1.539, 0.045, 1.489, -0.089, 1.605, -0.008, 0.0], "HSE06": [0.0, 0.026, 1.44, 0.046, 1.461, -0.089, 1.49, -0.009, -0.001]}}, "in_r²SCAN+rVV10": {"clean_wall_energy_mJ_per_m2": 185, "single_domain": {"lattice_Å": {"a": 3.226, "c": 5.195}, "change_of_polarisation_as_the_wall_passes_by_Berry_phases_µC_per_cm2": 170.3}, "deep_in_A": {"Ga in place of Zn": {"distances_to_the_nearest_counter_ions_Å": [1.86, 1.86, 1.86, 1.87, 3.2], "Bader_charge": 1.91}, "furthest_move_of_a_host_atom": "O, by 0.12 Å"}, "deep_in_B": {"Ga in place of Zn": {"distances_to_the_nearest_counter_ions_Å": [1.86, 1.86, 1.86, 1.87, 3.2], "Bader_charge": 1.91}, "furthest_move_of_a_host_atom": "O, by 0.12 Å"}, "at_the_lowest_of_the_wall's_places": {"Ga in place of Zn": {"distances_to_the_nearest_counter_ions_Å": [1.85, 1.85, 1.87, 1.87, 3.2], "Bader_charge": 1.91}, "furthest_move_of_a_host_atom": "O, by 0.11 Å"}}, "from_the_last_filled_level_to_the_first_empty_one_on_the_k-mesh_deep_in_A_deep_in_B_and_at_the_lowest_place_eV": {"about": "The charged sheet bends the bands across this cell, which can narrow these by 1 eV or more, and in a squat cell its images can widen them. So they're neither the crystal's gap nor a lone defect's level.", "r²SCAN+rVV10": [1.83, 1.82, 1.81], "HSE06": [3.02, 3.02, 3.0], "with_the_walls_and_no_defect": {"r²SCAN+rVV10": 2.0, "HSE06": 3.25}}, "structure_in_r²SCAN+rVV10": {"about": "The atoms within 3.9 Å of the defect at the lowest of the wall's places, in Å from it.", "atoms": ["Ga 0.000 0.000 0.000", "O 0.575 1.534 0.862", "O 0.575 -1.533 0.862", "O 0.582 0.000 -1.773", "O -1.873 0.000 -0.017", "Zn -2.578 -1.632 0.895", "Zn -2.578 1.632 0.895", "O 3.204 0.000 -0.021", "Zn 2.603 0.000 -1.895", "Zn 0.005 -3.243 -0.007", "Zn 0.004 3.244 -0.007", "Zn -2.625 0.000 -1.911", "Zn 2.674 1.620 0.903", "Zn 2.674 -1.620 0.903", "Zn -0.013 -1.634 -2.817", "Zn -0.013 1.634 -2.817", "Zn 0.652 -1.609 2.890", "Zn 0.652 1.609 2.890", "O 0.046 0.000 3.769", "O -1.962 -3.221 -0.025", "O -1.962 3.222 -0.025", "O 0.623 -3.221 -1.864", "O 0.623 3.221 -1.864", "O -1.976 -1.609 -2.796", "O -1.976 1.609 -2.796"]}, "run_times": ["r²SCAN+rVV10 relaxation of the unit cell in our DFT code, with starts or steps proposed by the learned potential PET-MAD, and its Berry phases (4 atoms): 22 s on 8 vCPUs (AMD EPYC).", "r²SCAN+rVV10 relaxations and elastic bands of a clean wall in our DFT code, with starts or steps proposed by the learned potential PET-MAD (36 atoms): 310 s on 8 vCPUs (AMD EPYC).", "r²SCAN+rVV10 single points in our DFT code, with a search for lower electronic states (36 atoms): 49 s on 8 vCPUs (AMD EPYC).", "r²SCAN+rVV10 relaxations and elastic bands of the clean wall in the defect's cell, in our DFT code, with starts or steps proposed by the learned potential PET-MAD (216 atoms): 1,826 s on 32 vCPUs (AMD EPYC).", "r²SCAN+rVV10 relaxations of the defect with the wall at one place, in our DFT code, with starts or steps proposed by the learned potential PET-MAD, 6 runs (216 atoms): 167 to 263 s each on 16 vCPUs (AMD EPYC, Intel Xeon).", "r²SCAN+rVV10 relaxations in our DFT code, where the defect's forms at the wall's places differed, from each other's: 8 s on 16 vCPUs (AMD EPYC).", "r²SCAN+rVV10 elastic bands of one step of the wall, in our DFT code, with starts or steps proposed by the learned potential PET-MAD, 3 runs (216 atoms): 1,235 to 1,842 s each on 16 vCPUs (AMD EPYC).", "r²SCAN+rVV10 single points in our DFT code, with a search for lower electronic states, 2 runs (216 atoms): 296 to 686 s each on 16 vCPUs (AMD EPYC, Intel Xeon).", "r²SCAN relaxation of the unit cell in our DFT code, with starts or steps proposed by the learned potential PET-MAD, and its Berry phases (4 atoms): 23 s on 8 vCPUs (AMD EPYC).", "r²SCAN single points in our DFT code, with a search for lower electronic states, 2 runs (216 atoms): 309 to 454 s each on 16 vCPUs (AMD EPYC).", "PBEsol relaxation of the unit cell in our DFT code, with starts or steps proposed by the learned potential PET-MAD, and its Berry phases (4 atoms): 19 s on 8 vCPUs (AMD EPYC).", "PBEsol single points in our DFT code, with a search for lower electronic states, 2 runs (216 atoms): 269 to 426 s each on 16 vCPUs (AMD EPYC).", "LDA relaxation of the unit cell in our DFT code, with starts or steps proposed by the learned potential PET-MAD, and its Berry phases (4 atoms): 22 s on 8 vCPUs (AMD EPYC).", "LDA single points in our DFT code, with a search for lower electronic states, 2 runs (216 atoms): 228 to 393 s each on 16 vCPUs (AMD EPYC).", "HSE06 relaxation of the unit cell in our DFT code, with starts or steps proposed by the learned potential PET-MAD (4 atoms): 25 s on 8 vCPUs (AMD EPYC).", "HSE06 single points in our DFT code, with a search for lower electronic states, 2 runs (216 atoms): 111 to 200 s each on one H200."]}